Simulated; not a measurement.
{"formula": "Hf3ZrAl2", "space_group": "Fmm2", "property": "plasma frequency and Fermi velocity", "method": {"name": "r²SCAN", "program": "The DFT code and BoltzTraP2 26.3.1", "known_error": "In our tests on 28 metals, its plasma frequencies missed the measured ones by 13% in the median and were mostly too high, most of all in the magnets Fe and FeSn, at 1.7 and 2.6 times the measured."}, "notes": ["BoltzTraP2 interpolated the bands from 1984 irreducible k-points. The sums over the Fermi surface are at 300 K, without spin–orbit coupling. The plasma frequency is Drude's, unscreened. All electrons are taken to have one mean free path λ, which isn't calculated. Correlations that make electrons heavier are left out."], "structure": {"cell": {"a": 5.278, "b": 9.65, "c": 9.628}, "sites": [["Hf", "4a", 0, 0, 0], ["Hf", "8c", 0, 0.1526, 0.3509], ["Zr", "4a", 0, 0, 0.6989], ["Al", "8b", 0.25, 0.25, 0.1004]], "relaxed_in": "r²SCAN", "starting_structure": "a calculated one from the Open Quantum Materials Database"}, "values": {"plasma_frequency_eV": 3.58, "rms_fermi_velocity_1e5_m_per_s": 3.38, "resistivity_times_mean_free_path_1e-16_ohm_m2": 14.0, "lowest_plasma_frequency_eV": 2.92, "highest_plasma_frequency_eV": 4.49, "resistivity_times_mean_free_path_along_best_axis_1e-16_ohm_m2": 9.67, "resistivity_times_mean_free_path_along_worst_axis_1e-16_ohm_m2": 19.5}, "ground_state": {"method": "r²SCAN", "program": "dft", "energy_above_hull_meV_per_atom": 53, "magnetic_order": "none"}, "notes_on_the_results": {"notes": ["The plasma frequency is 4.49 eV along a, 3.13 along b and 2.92 along c, with a root mean square of 3.58. On their own k-mesh, these sums have 0.88 states per eV and atom at the Fermi level.", "The resistivity times λ is 9.67 × 10⁻¹⁶ Ω m² along a, 16.9 along b and 19.5 along c, with a harmonic mean of 14.0."]}, "run_times": {"this_property": ["r²SCAN single point with band energies (6 atoms, 360 k-points, bands at 115 k-points): 13 s on 4 vCPUs (AMD EPYC).", "r²SCAN single point with band energies, 6 runs (6 atoms, 360 k-points): from 11 s (bands at 313 k-points) to 31 s (bands at 1,984 k-points) on 16 vCPUs (AMD EPYC), summing to 1.7 min.", "BoltzTraP2, band interpolation and Boltzmann transport, 4 runs (6 atoms): from 3 s (5 bands, 115 irreducible k-points) to 20 s (6 bands, 1,984 irreducible k-points) on 4 vCPUs (Intel Xeon), summing to 33 s.", "Together these used 31 vCPU-minutes."]}}